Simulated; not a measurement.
{"formula": "Na6Be8O11", "space_group": "P-1", "property": "Seebeck coefficient against doping and temperature", "of": {"carriers": "holes"}, "method": {"name": "Boltzmann equation at a constant relaxation time, on HSE06's bands with spin–orbit coupling, as our own script fitted them to its levels and r²SCAN's", "program": "The DFT code and BoltzTraP2 26.3.1", "known_error": "In our only tests with gaps over 1 eV in r²SCAN, on three oxides and TiCoSb, whose gaps reach 2.2 eV, it fell short of all 14 measured coefficients, typically by a third."}, "notes": ["BoltzTraP2 interpolated the bands from 368 k-points that symmetry leaves distinct, and misses further points near the edges by about 1 meV.", "Each mass is that of one parabolic band with as many holes and the same conductivity or Seebeck coefficient.", "The values without an axis are for grains of all orientations side by side. In so low a symmetry the axes are the conductivity's principal ones, which are found anew at each doping and temperature.", "While one sign of carrier conducts, the coefficient depends on how the relaxation time changes with energy, and not on its length. The second set of values has scattering in proportion to the density of states, which in doped crystals missed measurements by more, nearly always falling short, and sometimes had the wrong sign.", "Doping only moves the Fermi level in the static crystal's bands, which is crude at 10²¹ per cm³. Phonon drag and polarons are left out, and whether the crystal can be so doped or so heated isn't calculated.", "The remaining notes are on the crystal's structure and ground state.", "The gap in r²SCAN is typically 20 to 30% too narrow, by our tests."], "caution": "Some of these results are doubtful; see the notes after them.", "values": {"net_doping_per_cm3": [1e+18, 1e+19, 1e+20, 1e+21], "seebeck_coefficient_microvolt_per_K": {"300 K": [729, 531, 333, 144], "600 K": [792, 594, 396, 198], "900 K": [826, 627, 429, 230]}, "seebeck_coefficient_with_scattering_by_density_of_states_microvolt_per_K": {"300 K": [666, 468, 272, 94], "600 K": [756, 558, 360, 167], "900 K": [803, 605, 407, 211]}, "seebeck_coefficient_by_axis_microvolt_per_K": {"best conducting": {"300 K": [719, 520, 323, 133], "600 K": [781, 582, 384, 186], "900 K": [814, 616, 417, 219]}, "second": {"300 K": [746, 548, 350, 158], "600 K": [807, 608, 410, 212], "900 K": [837, 639, 440, 242]}, "third": {"300 K": [752, 554, 357, 174], "600 K": [815, 617, 418, 220], "900 K": [845, 647, 448, 250]}}, "conductivity_over_relaxation_time_1e18_per_ohm_m_s": {"300 K": [0.0064, 0.064, 0.63, 5.3], "600 K": [0.0038, 0.037, 0.37, 3.3], "900 K": [0.0026, 0.026, 0.26, 2.4]}, "conductivity_over_relaxation_time_by_axis_1e18_per_ohm_m_s": {"best conducting": {"300 K": [0.013, 0.13, 1.2, 9.9], "600 K": [0.0067, 0.067, 0.66, 5.8], "900 K": [0.0044, 0.044, 0.44, 4.0]}, "second": {"300 K": [0.0045, 0.044, 0.44, 4.0], "600 K": [0.0029, 0.029, 0.29, 2.7], "900 K": [0.0022, 0.022, 0.22, 2.0]}, "third": {"300 K": [0.0023, 0.023, 0.22, 2.0], "600 K": [0.0016, 0.016, 0.16, 1.5], "900 K": [0.0013, 0.013, 0.12, 1.2]}}, "fermi_level_below_the_valence_band_top_eV": {"300 K": [-0.16, -0.1, -0.04, 0.03], "600 K": [-0.39, -0.27, -0.15, -0.02], "900 K": [-0.63, -0.45, -0.27, -0.08]}, "conductivity_mass_in_electron_masses": {"300 K": [4.4, 4.4, 4.5, 5.3], "600 K": [7.5, 7.5, 7.6, 8.5], "900 K": [11, 11, 11, 12]}, "seebeck_mass_in_electron_masses": {"300 K": [6.2, 6.2, 6.2, 5.8], "600 K": [5.1, 5.1, 5.0, 4.7], "900 K": [4.4, 4.4, 4.3, 4.1]}, "highest_power_factor_over_relaxation_time_1e10_W_per_m_K2_s": {"300 K": 12, "600 K": 13, "900 K": 13}, "doping_at_that_power_factor_per_cm3": {"300 K": 6e+20, "600 K": 1e+21, "900 K": 1e+21}, "seebeck_coefficient_at_that_power_factor_microvolt_per_K": {"300 K": 184, "600 K": 198, "900 K": 230}, "gap_of_these_bands_eV": 5.34}, "structure": {"cell": {"a": 5.204, "b": 6.379, "c": 8.228, "alpha": 103.01, "beta": 94.43, "gamma": 103.22}, "sites": [["Na", "2i", 0.0337, 0.2584, 0.5812], ["Na", "2i", 0.1949, 0.7701, 0.7822], ["Na", "2i", 0.2208, 0.3866, 1.0003], ["Be", "2i", 0.1658, 0.9751, 0.1524], ["Be", "2i", 0.4447, 0.429, 0.3638], ["Be", "2i", 0.4642, 0.735, 0.2549], ["Be", "2i", 0.4763, 0.1364, 0.4493], ["O", "1a", 0, 0, 0], ["O", "2i", 0.2136, 0.7462, 0.149], ["O", "2i", 0.2589, 0.1723, 0.3115], ["O", "2i", 0.3311, 0.6124, 0.4914], ["O", "2i", 0.3633, 0.0501, 0.613], ["O", "2i", 0.4273, 0.4762, 0.7814]], "relaxed_in": "r²SCAN", "starting_structure": "a measured one from the Crystallography Open Database"}, "ground_state": {"method": "r²SCAN", "program": "dft", "energy_above_hull_meV_per_atom": 4, "magnetic_order": "none"}, "notes_on_the_results": {"notes": ["The bands are r²SCAN's, corrected by a fit to HSE06's own levels at 40 k-points. Near the edges the fit misses a point that is left out of it by about 3 meV, on average.", "The bands have a gap of 5.34 eV, against a gap of 4.30 eV in r²SCAN with spin–orbit coupling.", "Within 0.3 eV of their top, the valence bands have maxima at a point near k = (0.37, 0.28, 0) (2 valleys), at a point near k = (0.08, 0.35, 0.04) (2 valleys, 0.09 eV lower) and at the zone-boundary point k = (0, 0.5, −0.5) (one valley, 0.27 eV lower). Here k is in the reciprocal axes of the conventional cell. Valleys with a barrier of under 15 meV between them count as one.", "The highest power factor is sought among the dopings of 10¹⁷ to 10²¹ per cm³ that give the coefficient the carriers' own sign, and leave the Fermi level within 0.5 eV of the gap. At 600 and 900 K it is still rising at one of those limits."]}, "run_times": {"this_property": ["r²SCAN+SOC single point with band energies, 7 runs (25 atoms, 48 k-points): from 17 s (bands at 10 k-points) to 54 s (bands at 82 k-points) on 16 vCPUs (AMD EPYC), summing to 4.0 min.", "Gaussian-process model of a hybrid's correction to the bands, 3 runs: 3 to 4 s each on 4 vCPUs, summing to 10 s.", "HSE06+SOC single point with band energies, 2 runs (25 atoms, 18 k-points, light settings): 96 s (bands at 12 k-points) and 2.4 min (bands at 18 k-points) on 16 vCPUs (AMD EPYC).", "BoltzTraP2, band interpolation and Boltzmann transport (25 atoms, 13 bands, 368 irreducible k-points): 7 s on 4 vCPUs (Intel Xeon).", "BoltzTraP2, band interpolation and search for valleys (25 atoms, 13 bands, 368 irreducible k-points): 4 s on 4 vCPUs (Intel Xeon).", "Together these used 2.1 vCPU-hours."]}}